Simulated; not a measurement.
{"formula": "Ru2TiSn", "space_group": "Fm-3m", "property": "relaxed structure and ground state", "method": {"name": "r²SCAN+D4", "program": "dft", "in_general": "The crystal is relaxed with density functional theory in a plane-wave PAW code, using r²SCAN+D4, with spin. That is r²SCAN, a meta-GGA functional, with the D4 correction for dispersion forces. DFT starts from a learned potential's guess (PET-MAD or PET-OMat) where that lies near the starting structure, and from the starting structure too where the guess goes far. A few collinear magnetic orders are tried wherever a moment survives, and the relaxation keeps the starting symmetry unless such an order lowers it. All this is at 0 K, for perfectly ordered crystals, without zero-point energy, spin–orbit coupling or a Hubbard U. D4 adds an attraction between pairs of atoms, whose strength goes by their elements, their numbers of neighbours and their estimated charges, and a term for triples. For many elements the pairs' strength can change abruptly with the number of neighbours, which put steps of up to 40 meV per atom in the energies of their measured crystals as we scaled the cells. Such steps turned up with Be, Na, Mg, K, Ca, Cr, Mn, Fe, Co, Ni, Rb, Sr, Tc, Ru, Pd, In, Sn, Cs, Ba, Eu, Re, Os, Tl and Pb, though seldom with some of them. Smaller ones, of up to about 7 meV per atom, also turned up with some of the other elements, most often Mo and W."}, "notes": ["The dispersion term of r²SCAN+D4 can change abruptly with an atom's number of neighbours. As we scaled measured crystals' cells, this put steps of up to 19 meV per atom in the energies of some with Ru, and of up to 7 meV per atom in the energies of some with Sn. We didn't check this crystal or its elements' references for such a step. One could make its cell and energy wrong."], "structure": {"cell": {"a": 6.239}, "sites": [["Ru", "8c", 0.25, 0.25, 0.25], ["Ti", "4a", 0, 0, 0], ["Sn", "4b", 0.5, 0.5, 0.5]], "relaxed_in": "r²SCAN+D4", "starting_structure": "a calculated one from the Materials Cloud three-dimensional crystals database, as copied in the data set Massive Atomic Diversity", "before_relaxation": {"space_group": "Fm-3m", "cell": {"a": 6.216}, "sites": [["Ru", "8c", 0.25, 0.25, 0.25], ["Ti", "4a", 0, 0, 0], ["Sn", "4b", 0.5, 0.5, 0.5]]}}, "values": {"volume_Å3_per_atom": 15.18, "density_g_per_cm3": 10.08, "formation_energy_eV_per_atom": -0.669, "band_gap_eV": 0.14, "least_direct_gap_eV": 0.23, "magnetic_order": "none"}, "notes_on_the_results": {"notes": ["Relaxed Ru₂TiSn: space group Fm-3m, 4 atoms in the primitive cell, 15.18 Å³ per atom, 10.08 g/cm³", "Neighbours: Ru has 4 Ti at 2.70 Å, 4 Sn at 2.70 Å and 6 Ru at 3.12 Å. Ti has 8 Ru at 2.70 Å and 6 Sn at 3.12 Å. Sn has 8 Ru at 2.70 Å and 6 Ti at 3.12 Å.", "Formation energy: −0.669 eV per atom, from hcp Ru (space group P6_3/mmc), ω-Ti (space group P6/mmm; r²SCAN+D4 puts this form 18 meV per atom lower than hcp Ti) and grey Sn (space group Fd-3m).", "Magnetism: no moments survive from a start with parallel spins.", "Band gap (r²SCAN+D4): 0.14 eV, indirect, from Γ to X. The least direct gap is 0.23 eV, at Γ."]}, "run_times": {"this_calculation": ["r²SCAN+D4 single point, 5 runs (4 atoms): from 3 s (6×6×6 k-mesh, light settings) to 6 s (864 k-points) on 4 vCPUs (Intel Xeon), summing to 22 s.", "r²SCAN+D4 relaxation (4 atoms, 7×7×7 k-mesh, 5 steps): 6 s on 4 vCPUs (Intel Xeon).", "r²SCAN+D4 single point with band energies, 4 runs (4 atoms, 7×7×7 k-mesh): from 4 s (bands at 73 k-points) to 4 s (bands at 2 k-points) on 4 vCPUs (Intel Xeon), summing to 16 s.", "Together these used 2.9 vCPU-minutes."]}}